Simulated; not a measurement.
{"step": "SiCl4* → SiCl3* + Cl*", "covered_by": "Br*, 10 in the cell, or 6.5 a nm²", "face": "TaSi₂(10-12)", "about": "Part of a network of reactions for the thermal atomic layer deposition of TaSi2 on itself. The slab was cut from the crystal at rev-vdW-DF2's lattice (a = 4.800, c = 6.586 Å), and is 7.6 Å thick, with its lowest 52% of atoms held and Si outermost. In rev-vdW-DF2 it had the lowest surface energy of 24 endings of 6 low-index faces that aren't polar, each in its smallest cell, at chemical potentials midway between those of the film's equilibria with its two neighbouring solids. In rev-vdW-DF2's tests of this slab with Cl, CO and an adatom, a finer k-mesh than the energies' moved an energy of adsorption by up to 0.009 eV (0.6%), a wider cell (where the site was the same) by 0.01 eV (0.7%), and more held layers by 0.06 eV (3.8%), where the percentages are of those energies' mean size.", "method": "Plane-wave PAW DFT in our DFT code. rev-vdW-DF2 made the structures and vibrations, from starts that learned potentials proposed, and r²SCAN+rVV10, optB88-vdW and RPBE are single points on those structures. optB88-vdW is close kin to rev-vdW-DF2, so their agreement shows little. RPBE has no dispersion, so it binds large fragments too weakly, to the slab and to each other. A star marks what is adsorbed. Energies are electronic, with no zero-point energy unless they say so. PET-MAD ran with D3 dispersion. The slab is Ta27Si60, with its lowest 45 atoms held, in a cell of 1.53 nm² by 27.5 Å, with a dipole correction. Its k-mesh is 2×2 shifted for structures and 3×3 shifted for energies, which are extrapolated from a Gaussian smearing of 0.2 eV. Each energy had a search for lower electronic states. rev-vdW-DF2's also tested for a magnet, and the other methods have spin only where it found one. In a bond or a structure the slab's atoms are marked (s) and the layer's (l), and z is from the slab's highest atom under the layer alone. Atoms count as bonded within 1.22 times the sum of their covalent radii plus 0.1 Å, and hollows of different stacking aren't told apart. Wavenumbers are with the slab held still, so by the reduced mass the stretch of a bond to one of its atoms is too low, by up to about half where that atom is much the lighter. The layer is held still too, so the stretch of a heavy atom's bond to one of its light atoms can be several times too low. The layer's copies are spectators, and whatever the equation names is added to them. Every structure has that same count, which stay whole on the slab but are arranged anew, and its energy is taken against the layer alone, as its own search arranged it, which needn't be the lowest way. What is added can squeeze the spectators into the rest of a small cell, which can cost more than on a wide face at this coverage. Only a metal atom that is added, bare or in a complex, may bond to spectators, and not if one of its ligands is their like. Any other bond to one counts as another species, and so as another step. Whether such a layer would form, or last at a process's temperature, isn't tested here. Each reactant and product is at its lowest found, in a cell of its own with the whole layer. But SiCl4* was sought by landing the free molecule, so a lower form may lie behind a barrier. A path may pass through such a form, and the values still count from the given one.", "the_layer_alone_in_rev-vdW-DF2": {"copies_by_their_bonds": {"Br to 1 Si and 1 Ta": 6, "Br to 1 Si": 4}}, "search": "The learned potential PET-MAD began 18 scans and 40 guesses with the bonds half made, tried tops in 96 further arrangements of the spectators, and refined the lowest. DFT tried 2 of its lowest paths, and a lower one may exist. Moves between sites, of the spectators too, are taken to be faster than the step.", "known_errors": ["Against 15 barriers of small molecules on Ru, Rh, Ir and NiAl, derived from measurements (three are those of functionals that match molecular beams, one of them RPBE), the mean absolute error was 0.41 eV (46% of the mean size) in rev-vdW-DF2, 0.50 (55%) in r²SCAN+rVV10, 0.35 (39%) in optB88-vdW and 0.16 (18%) in RPBE. On average rev-vdW-DF2 put the 7 from the gas 0.56 eV (77%) too low, the 5 splittings on the surface 0.29 eV (31%) too low and the 3 recombinations 0.28 eV (22%) too high. In rev-vdW-DF2, 29 differences between them of over 0.2 eV (0.87 on average) were 58% off, and 86% had the right sign. So rev-vdW-DF2 missed our pass mark (0.2 eV and 25%, with differences under 50% off and 85% right in sign). RPBE met it. Trends between faces are barely tested. No measured case had a halogen, a precursor or a large ligand, or was on Mo or a silicide.", "That check is of clean faces. Among spectators only two values were checked, water's binding among O on Ru and CO's barrier to burning among O on Rh (with 0.44 of a layer, against the measured 0.5), and the mean absolute error was 0.18 eV (20% of the mean size) in rev-vdW-DF2, 0.33 (37%) in r²SCAN+rVV10, 0.18 (21%) in optB88-vdW and 0.27 (30%) in RPBE. These are too few for a pass.", "A lower arrangement may exist. A fragment that is no step's reactant has seldom had such a start.", "Of 161 random states and tops on covered faces, a search twice as long from another seed found one lower by over 0.1 eV for 29 (18%), by 1.12 eV at most, and only a higher one for 25. It found one for 1 of the 2 that had none.", "In 14 random cases with no spin in the narrower cells, VASP's r²SCAN+rVV10 gave the saddles' heights over their two ends within 0.008 eV of this program's on average (1.0% of their mean size), and 0.04 eV at worst."], "outcome": "The top is a saddle that was converged on DFT's forces, with a negative curvature along its mode. DFT relaxations from its two sides gave the structures before and after it. Those could stop at 0.05 eV/Å, so either may be a shelf and no true minimum. It's the highest point of a path of several stages, not all of which DFT followed.", "top_above_the_reactants_eV": {"covered": {"rev-vdW-DF2": 2.22, "r²SCAN+rVV10": 2.54, "optB88-vdW": 2.23, "RPBE": 3.38, "range": "1.16 eV, 45% of their mean size (0.32 eV without RPBE)"}, "clean": {"rev-vdW-DF2": 0.49, "r²SCAN+rVV10": 0.58, "optB88-vdW": 0.54, "RPBE": 0.78}}, "top_above_the_free_molecule_eV": {"covered": {"rev-vdW-DF2": 1.87, "r²SCAN+rVV10": 2.15, "optB88-vdW": 1.73, "RPBE": 3.57, "range": "1.84 eV, 79% of their mean size (0.42 eV without RPBE)", "signs": "agree"}, "clean": {"rev-vdW-DF2": 0.08, "r²SCAN+rVV10": 0.16, "optB88-vdW": 0.02, "RPBE": 1.01}}, "rise_of_the_top_from_the_clean_face_eV": {"rev-vdW-DF2": 1.79, "r²SCAN+rVV10": 1.99, "optB88-vdW": 1.71, "RPBE": 2.57, "range": "0.86 eV, 43% of their mean size (0.28 eV without RPBE)", "signs": "agree"}, "rates": {"about": "By transition-state theory, at kT/h over the highest in free energy of the top and the two sides, with no tunnelling, diffusion or count of equivalent paths. Where two fragments meet, a constant is per site, and is to be multiplied by both coverages. The adsorbate's atoms vibrate harmonically on a rigid slab, with imaginary modes and those under 50 cm⁻¹ raised to that, which understates the entropy of what is loosely bound. They leave out the layer's own vibrations and the entropy of its arrangements. The products apart have no energy here, so no rise to them is counted.", "°C": [200, 300, 400], "forward": {"rev-vdW-DF2_zero_point_change_to_the_top_eV": -0.02, "rev-vdW-DF2_prefactor_over_the_top_at_300_°C_per_s": "7.1e+11", "log10_rate_constant_per_s": {"rev-vdW-DF2": [-11.6, -7.5, -4.6], "r²SCAN+rVV10": [-15.0, -10.3, -7.0], "optB88-vdW": [-11.7, -7.5, -4.6], "RPBE": [-23.9, -17.6, -13.2], "range": [12.3, 10.1, 8.6], "range_without_RPBE": [3.4, 2.8, 2.4]}}, "from_the_gas": {"about": "Of an ideal gas that is trapped at every collision, and then either leaves or takes this step, on 15 sites a nm². It assumes a free way to where the path begins, which may be a ready hole in the layer, so the real chance may be orders of magnitude lower.", "collisions_per_site_and_s_at_10_Pa": [6200.0, 5600.0, 5200.0], "log10_chance_per_collision_if_the_way_in_is_free": {"rev-vdW-DF2": [-24.2, -20.5, -17.9], "r²SCAN+rVV10": [-27.2, -23.0, -20.0], "optB88-vdW": [-22.7, -19.3, -16.9], "RPBE": [-42.3, -35.5, -30.7], "range": [19.6, 16.2, 13.8], "range_without_RPBE": [4.5, 3.7, 3.1]}}}, "in_rev-vdW-DF2": {"apart": {"SiCl4*": "it lies clear of the slab"}, "along_the_path": {"before": {"eV_against_the_top_on_the_structures_mesh": -1.16, "parting_Si2–Cl5_Å": 2.04, "bonded": "it lies clear of the slab"}, "top": {"eV_against_the_top_on_the_structures_mesh": 0.0, "parting_Si2–Cl5_Å": 2.16, "bonded": "Si to 1 Si"}, "after": {"eV_against_the_top_on_the_structures_mesh": -0.49, "parting_Si2–Cl5_Å": 2.95, "bonded": "Si to 1 Si; Cl to 1 Si"}}, "at_the_top": {"bonds_to_the_slab_Å": {"Si2–Si(s)": [2.75]}, "own_bonds_Å": {"Cl1–Si2": 2.08, "Si2–Cl3": 2.08, "Si2–Cl4": 2.14, "Si2–Cl5": 2.16}, "bader_charge_e": -0.33, "bader_charges_e": {"Cl1": -0.71, "Si2": 2.45, "Cl3": -0.72, "Cl4": -0.68, "Cl5": -0.67}, "work_function_eV": {"the_layer_alone": 5.16, "with_it": 5.62}, "wavenumbers_cm-1": "85i 35 44 53 67 112 135 170 182 199 233 313 437 462 522", "to_the_nearest_spectators_Å": ["Cl4–Br(l) 3.23", "Cl5–Br(l) 3.24", "Cl3–Br(l) 3.31"], "structure_Å": "Cl1 0.00 0.00 4.39; Si2 1.00 -0.64 2.69; Cl3 2.48 -1.98 3.28; Cl4 2.20 1.11 2.43; Cl5 -0.48 -2.13 2.16; Si(s) 0.73 -0.18 -0.01; Br(l) 4.56 3.30 2.18; Br(l) -2.71 -4.48 2.15; Br(l) 4.91 -1.47 1.09"}}, "notes": ["In RPBE the reactant lies above the free molecule at this structure, so barriers and rates from that state mean little there."], "run_times": ["a search for a fragment's layers with the learned potential PET-MAD (109 atoms): 3,110 s on 16 vCPUs (AMD EPYC).", "anneals by molecular dynamics, and relaxations with a learned potential, and not DFT (97 atoms): 103 s on one shared H100.", "relaxations with a learned potential, and not DFT (97 atoms): 1 s on one shared H100.", "rev-vdW-DF2 relaxation of a slab in our DFT code, 5 runs (97 atoms): 126 to 198 s each on 16 vCPUs (AMD EPYC, Intel Xeon).", "rev-vdW-DF2 single point on a slab in our DFT code, with a search for lower electronic states, 4 runs (97 to 102 atoms): 44 to 422 s each on 16 vCPUs (AMD EPYC).", "a search for a fragment's poses with the learned potential PET-MAD (92 atoms): 596 s on 16 vCPUs (AMD EPYC).", "a search for a step's saddles with the learned potential PET-MAD, 2 runs (92 to 102 atoms): 1,840 to 2,599 s each on 16 vCPUs (AMD EPYC, Intel Xeon).", "a search for a fragment's poses among spectators with the learned potential PET-MAD (102 atoms): 1,043 s on 16 vCPUs (Intel Xeon).", "rev-vdW-DF2 search for a saddle and its ends in our DFT code, with the learned potential PET-MAD choosing the steps (102 atoms): 5,268 s on 16 vCPUs (Intel Xeon).", "r²SCAN+rVV10 single point on a slab in our DFT code, with a search for lower electronic states, 2 runs (97 to 102 atoms): 345 to 391 s each on 16 vCPUs (Intel Xeon).", "optB88-vdW single point on a slab in our DFT code, with a search for lower electronic states, 2 runs (97 to 102 atoms): 82 to 243 s each on 16 vCPUs (AMD EPYC, Intel Xeon).", "RPBE single point on a slab in our DFT code, with a search for lower electronic states, 2 runs (97 to 102 atoms): 77 to 177 s each on 16 vCPUs (AMD EPYC, Intel Xeon).", "rev-vdW-DF2 force constants of an adsorbate by finite differences in our DFT code (102 atoms): 1,148 s on 16 vCPUs (Intel Xeon)."]}